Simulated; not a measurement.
{"formula": "SrSnF6", "space_group": "R-3", "property": "effective masses", "method": {"name": "r²SCAN without spin–orbit coupling or phonons, as the bare bands' conductivity masses, averaged over each edge's carriers at 300 K", "program": "The DFT code and BoltzTraP2 26.3.1", "known_error": "We have no test on bands as narrow as its holes', whose masses depend strongly on the functional, and whose real carriers often hop as small polarons, while in our tests the electrons' masses of 12 semiconductors were 8% off HSE06's."}, "notes": ["A carrier's mass is the harmonic mean over directions.", "The distance to the next band is the least at one k-point, among the states within 0.1 eV of the edge.", "Coordinates of k are in the reciprocal axes of the conventional cell.", "The remaining notes are on the crystal's structure and ground state.", "The gap of a halide in r²SCAN is typically 25 to 35% too narrow, by our tests."], "caution": "The crystal's structure or ground state is in some doubt; see the notes after the results.", "values": {"electron_mass_mₑ": 0.63, "electron_masses_by_direction_mₑ": {"in the ab plane": 0.66, "along c": 0.58}, "electron_density_of_states_mass_mₑ": 0.62, "effective_density_of_conduction_states_at_300_K_per_cm3": 1.2e+19, "conduction_bottom_at": "Γ", "distance_to_the_next_conduction_band_eV": 4.92, "hole_mass_mₑ": 21, "hole_masses_by_direction_mₑ": {"in the ab plane": 17, "along c": 44}, "hole_density_of_states_mass_mₑ": 43, "effective_density_of_valence_states_at_300_K_per_cm3": 7.1e+21, "valence_top_at": "near k = (0.32, 0.15, 0.43)", "distance_to_the_next_valence_band_eV": 0.0}, "structure": {"cell": {"a": 7.15, "c": 7.142}, "sites": [["Sr", "3a", 0, 0, 0], ["Sn", "3b", 0, 0, 0.5], ["F", "18f", 0.0665, 0.2397, 0.674]], "relaxed_in": "r²SCAN", "starting_structure": "a calculated one from the Open Quantum Materials Database"}, "ground_state": {"method": "r²SCAN", "program": "dft", "energy_above_hull_meV_per_atom": 14, "magnetic_order": "none"}, "notes_on_the_results": {"notes": ["The remaining notes are on the crystal's structure and ground state.", "The crystal lies 14 meV per atom above another structure of this formula, one from our own calculations in space group P4_2/m."]}, "run_times": {"this_property": ["r²SCAN single point with band energies, 3 runs (8 atoms, 100 k-points): from 5 s (bands at 1 k-point) to 22 s (bands at 259 k-points) on 4 vCPUs (Intel Xeon), summing to 36 s.", "r²SCAN single point with band energies, 3 runs (8 atoms, 100 k-points): from 5 s (bands at 320 k-points) to 9 s (bands at 306 k-points) on 16 vCPUs, summing to 21 s.", "BoltzTraP2, band interpolation and Boltzmann transport (8 atoms, 6 bands, 621 irreducible k-points): 9 s on 4 vCPUs (Intel Xeon).", "Together these used 8.6 vCPU-minutes."]}}